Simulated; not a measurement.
{"material": "amorphous Ta₇₄Mg₁₉Al₇ oxide", "nominal_atomic_percent": {"Al": 2.23, "Mg": 6.04, "O": 68.2, "Ta": 23.53}, "how_its_cells_were_made": "The learned potential PET-MAD-S 1.6 cooled 6 melts of about 101 atoms (starting temperature 3800 to 4300 K) at 84 to 94 K/ps, with its pressure corrected to DFT's, to 45% of their starting temperature, and then to 300 K in a few ps. VASP, in r²SCAN+rVV10 without spin, then relaxed each glass's atoms and volume at 0 K. Springs kept the hot anions from pairing. So fast a quench leaves more disorder than a real glass has, and the composition may really crystallise or unmix.", "cell": "Number 6 of 6. One cell's values scatter about the glass's.", "atoms_in_the_cell": {"Al": 3, "Mg": 6, "O": 68, "Ta": 23}, "structure": {"method": "A learned potential's quench, last relaxed in r²SCAN+rVV10 by our DFT code.", "cubic_cell_side_angstrom": 10.967, "positions_angstrom": {"Al": [[5.66, 8.58, 5.9], [0.48, 9.41, 4.71], [1.39, 2.14, 0.95]], "Mg": [[3.09, 5.55, 2.07], [3.32, 3.22, 4.37], [4.17, 6.4, 8.0], [5.2, 0.97, 7.28], [4.73, 8.26, 0.17], [5.34, 7.43, 3.0]], "O": [[9.58, 10.36, 9.03], [8.36, 8.63, 3.03], [5.18, 3.69, 0.21], [6.23, 2.57, 7.09], [6.89, 0.55, 8.74], [5.12, 10.14, 10.11], [2.32, 4.95, 4.89], [9.62, 6.26, 2.69], [0.25, 9.7, 2.96], [3.6, 6.81, 3.55], [7.74, 3.48, 9.46], [5.48, 10.04, 7.06], [3.72, 3.73, 2.47], [2.82, 9.82, 2.8], [1.25, 2.4, 2.69], [10.77, 4.45, 5.24], [5.27, 7.77, 9.2], [4.6, 9.5, 4.73], [2.95, 9.26, 0.08], [7.74, 8.59, 9.54], [9.82, 7.57, 0.09], [2.31, 3.39, 0.09], [6.32, 0.99, 2.17], [5.76, 9.04, 1.9], [8.74, 6.2, 8.0], [7.1, 10.37, 4.49], [6.29, 3.5, 2.44], [7.82, 5.15, 4.98], [0.05, 10.16, 0.0], [8.42, 3.65, 6.84], [6.97, 6.03, 10.46], [1.13, 7.72, 1.25], [6.02, 5.5, 7.61], [6.86, 8.14, 7.28], [1.8, 1.17, 9.59], [3.81, 4.99, 9.26], [8.7, 0.61, 3.0], [1.72, 10.56, 5.26], [8.47, 0.93, 6.7], [4.99, 3.94, 5.06], [2.03, 0.47, 0.92], [4.26, 7.47, 6.29], [9.67, 2.17, 8.93], [2.21, 3.13, 7.94], [10.83, 2.07, 0.05], [3.69, 1.05, 6.06], [3.96, 1.41, 3.42], [8.42, 1.82, 0.66], [7.41, 2.3, 4.47], [1.32, 7.89, 5.05], [2.41, 5.92, 7.1], [6.51, 7.62, 4.64], [10.36, 1.4, 4.8], [1.65, 2.65, 5.52], [9.85, 9.76, 5.35], [9.41, 6.94, 5.4], [10.88, 4.89, 7.61], [4.08, 1.73, 8.72], [8.17, 10.08, 0.85], [9.56, 3.24, 3.02], [8.1, 4.18, 1.08], [0.48, 0.73, 7.58], [10.33, 4.85, 10.91], [4.22, 1.44, 0.29], [4.74, 6.37, 1.13], [6.91, 6.19, 2.53], [2.97, 10.5, 8.33], [1.19, 5.23, 2.04]], "Ta": [[9.25, 9.24, 10.6], [2.34, 1.16, 7.47], [3.31, 10.95, 10.25], [6.32, 5.18, 1.01], [3.71, 3.32, 9.87], [10.82, 6.2, 1.29], [1.44, 4.36, 6.65], [9.37, 5.32, 6.44], [7.83, 2.1, 8.09], [7.97, 2.4, 2.4], [8.19, 6.97, 3.89], [7.16, 10.12, 2.53], [2.8, 6.81, 5.23], [9.22, 3.32, 10.68], [7.01, 6.65, 8.59], [0.14, 2.88, 4.09], [8.78, 0.23, 4.99], [6.27, 9.57, 8.7], [10.85, 0.73, 9.42], [6.71, 3.66, 5.53], [1.38, 9.59, 1.51], [3.37, 10.76, 4.35], [4.81, 2.31, 1.9]]}}, "density": {"method": "The volume that VASP's r²SCAN+rVV10 gave after the learned potential's quench.", "known_error": "It was 4% from the measured density (root mean square) in 45 oxide glasses and dense films.", "g_per_cm3": 6.89}, "thermal_conductivity": {"method": "Calculated by the harmonic theory of Allen and Feldman, in r²SCAN+rVV10 without spin, by our plane-wave PAW DFT code. That relaxed the cell's atoms again at its volume, to 0.003 eV/Å, and found its force constants by perturbation theory, at 500 eV and Γ. They were interpolated to 4×4×4 wavevectors, with the long-ranged forces of the Born charges. A mode's diffusivity sums its couplings to the others by the heat flux, and we gave that sum's delta function a Gaussian's standard deviation of 1.2 meV, which is four spacings of the lower half of the modes. The modes have Bose–Einstein statistics, and the structure is frozen at every temperature. Anharmonicity, the long free paths of sound waves, any electrons' heat and a film's interfaces are left out.", "known_error": "It usually reads low, and it failed its check on films. For about 55 bulk oxide glasses at room temperature, it gave a median 0.8 of the measured value, and 0.65 to 1.1 for eight in ten. About a quarter of those were measured as diffusivities, which we multiplied by our own heat capacities. For 19 oxide and nitride films the median was 0.8 too, but that range was 0.5 to 1.6, and it predicted the changes between one laboratory's films no better than assuming none. In–Zn and In–Ga–Zn oxides read 0.45 to 0.75, and no oxide of Hf or Zr could be checked. Other temperatures are nearly unchecked, and the cold values can be much lower still, as Si₃N₄'s was at 100 K.", "at_300_k_w_per_m_k": 0.679, "along_x_y_and_z_at_300_k_w_per_m_k": [0.694, 0.671, 0.673], "by_temperature_w_per_m_k": {"100 K": 0.335, "150 K": 0.464, "200 K": 0.558, "250 K": 0.628, "300 K": 0.679, "400 K": 0.747, "500 K": 0.786, "600 K": 0.81}}, "dielectric_response": {"method": "Perturbation theory in r²SCAN+rVV10 by our DFT code, on a shifted 2×2×2 mesh, with the ions' part from the harmonic modes at Γ. One soft mode can dominate that part in a cell.", "known_error": "These weren't themselves checked against measurements. In 356 oxide cells both constants were a median 2% above those of a method in VASP, whose static constant erred by about 25% against measured oxides. That one was 1.6 to 1.8 times too high for five of nine films with much La or Zr, and only 0.4 to 0.6 of the four highest measured constants, those of Nb₂O₅, SrTa₂O₆, LaLuO₃ and a bismuth borate.", "electronic_dielectric_constant": 3.92, "static_dielectric_constant": 16.3, "mean_born_charges_e": {"Al": 3.42, "Mg": 2.27, "O": -2.28, "Ta": 5.7}}, "run_times": ["r²SCAN+rVV10 relaxation, perturbation theory with a field and Allen–Feldman sums in our DFT code (100 atoms): 477 s on 16 vCPUs (AMD EPYC)."]}